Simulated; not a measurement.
{"formula": "MgNiGe2O6", "space_group": "C2/c", "property": "lattice thermal conductivity", "of": {"temperature_K": 600}, "method": {"name": "the phonons' Boltzmann equation with three-phonon, four-phonon and isotope scattering but none by spins, and wave-like tunnelling between branches, on forces from r²SCAN+U", "program": "The DFT code, phono3py 4.13 and FourPhonon 1.3, with our own scripts for the force constants", "known_error": "In our test of r²SCAN near 300 K on 44 crystals that are bonded in three dimensions, it lay typically 13% above single crystals' measured values and 50% above polycrystals', and one in ten was off by a factor of 2. None of those was a metal or a magnet, or held hydrogen."}, "notes": ["The crystal is taken as perfectly ordered, and any mixing of its elements on one kind of site, as in a solid solution, would usually lower the conductivity, and greatly if their masses differ widely.", "The conductivity is a mean over directions, for the perfect lattice as it is at 0 K, whether or not that survives to this temperature.", "The force constants were fitted to the forces in 36 randomly displaced supercells, with Born charges found by perturbation theory with PBEsol+U, on the crystal as relaxed in that, with a U of 6.2 eV on Ni.", "The forces are those of the antiferromagnetic state that was calculated, at 0 K. Heat that the spins carry is left out, and so is their scattering of phonons. That scattering would lower the lattice's part, above all where the spins are disordered. In our test at 300 K, MnF₂, MnO and MnTe, and NiO and Fe₂O₃ with a U, came out at 0.7 to 1.4 times their measured conductivities, but Cr₂O₃ at 3.4 times.", "The strongest bonds set the cubic forces' share, which says little of a loosely held atom.", "The carriers' medians are weighted by the heat that each mode carries, and that of the free path needn't be the product of the other two. These medians follow whichever modes still carry the heat, so more scattering can raise them.", "Branches are counted from the lowest at each wavevector.", "The phonons' mesh has 350 wavevectors, and a listed mode's share of the heat is that of all its equivalent wavevectors together. The modes nearest Γ also stand for the longer waves that the mesh misses, so their shares, and those of the lowest frequencies, depend on the mesh.", "Tunnelling between branches is in the conductivity, and is left out of the shares of the heat and of the medians.", "An element's sites are numbered in the order in which the structure lists them.", "The heat capacity and the diffusivity too are the vibrations' alone.", "Wavevectors q are in the reciprocal axes of the conventional cell.", "The remaining notes are on the crystal's structure and ground state.", "In our tests on oxides of divalent Mn or Ni, the gap in r²SCAN with a U was mostly too narrow, by up to 1.8 eV.", "r²SCAN+U can choose the wrong magnetic order, or give one to a crystal that really has none."], "structure": {"cell": {"a": 10.534, "b": 8.825, "c": 5.483, "beta": 113.36}, "sites": [["Mg", "4e", 0, 0.2416, 0.25], ["Ni", "4e", 0, 0.5916, 0.25], ["Ge", "8f", 0.2097, 0.0929, 0.7064], ["O", "8f", 0.1104, 0.4078, 0.1581], ["O", "8f", 0.1179, 0.2585, 0.6551], ["O", "8f", 0.1458, 0.0468, 0.3595]], "relaxed_in": "r²SCAN+U (U = 2.4 eV on Ni)", "starting_structure": "a calculated one from the Alexandria database"}, "values": {"conductivity_W_per_m_K": 3.9, "conductivity_by_axis_W_per_m_K": {"a": 3.7, "b": 3.1, "c": 4.9}, "isotopically_pure_conductivity_W_per_m_K": 3.9, "conductivity_in_100_nm_grains_W_per_m_K": 3.0, "conductivity_by_axis_within_one_100_nm_grain_W_per_m_K": {"a": 2.9, "b": 2.4, "c": 3.9}, "frequency_below_which_heat_is_carried_in_100_nm_grains_cm-1": {"50%": 75, "90%": 229}, "percent_of_heat_by_the_lowest_three_branches_in_100_nm_grains": 67, "lattice_thermal_diffusivity_mm2_per_s": 1.2, "isochoric_heat_capacity_MJ_per_m3_K": 3.21, "heat_carriers": {"median_free_path_nm": 24, "median_speed_km_per_s": 3.2, "median_lifetime_ps": 6.8, "percent_of_heat_capacity_that_carries_half_the_heat": 0.54}, "frequency_below_which_heat_is_carried_cm-1": {"50%": 61, "90%": 196}, "percent_of_heat_by_frequency_cm-1": {"0 to 50": 36, "50 to 100": 39, "100 to 150": 9, "150 to 200": 6, "200 to 250": 4, "250 to 300": 2, "over 300": 4}, "percent_of_heat_by_branch": {"1": 30, "2": 27, "3": 18, "4": 3, "5": 2, "6": 2, "7 to 60": 18}, "modes_that_carry_the_most_heat": [{"branch": 2, "at": "q = (0, 0, 1/7)", "equivalent_wavevectors": 2, "frequency_cm-1": 33, "speed_km_per_s": 3.8, "lifetime_ps": 43, "percent_of_heat": 4.0}, {"branch": 1, "at": "q = (0, 1/5, 0)", "equivalent_wavevectors": 2, "frequency_cm-1": 27, "speed_km_per_s": 3.5, "lifetime_ps": 53, "percent_of_heat": 3.7}, {"branch": 3, "at": "q = (1/5, 0, 0)", "equivalent_wavevectors": 2, "frequency_cm-1": 50, "speed_km_per_s": 7.0, "lifetime_ps": 13, "percent_of_heat": 3.0}, {"branch": 1, "at": "q = (1/5, 1/5, −1/7)", "equivalent_wavevectors": 4, "frequency_cm-1": 35, "speed_km_per_s": 2.8, "lifetime_ps": 34, "percent_of_heat": 2.8}, {"branch": 1, "at": "q = (1/5, 1/5, 0)", "equivalent_wavevectors": 4, "frequency_cm-1": 32, "speed_km_per_s": 3.4, "lifetime_ps": 21, "percent_of_heat": 2.3}, {"branch": 1, "at": "q = (1/5, 0, −1/7)", "equivalent_wavevectors": 2, "frequency_cm-1": 30, "speed_km_per_s": 3.7, "lifetime_ps": 25, "percent_of_heat": 2.3}, {"branch": 3, "at": "q = (1/5, 0, −1/7)", "equivalent_wavevectors": 2, "frequency_cm-1": 57, "speed_km_per_s": 5.9, "lifetime_ps": 9.5, "percent_of_heat": 2.2}, {"branch": 3, "at": "q = (0, 0, 1/7)", "equivalent_wavevectors": 2, "frequency_cm-1": 60, "speed_km_per_s": 6.2, "lifetime_ps": 8.4, "percent_of_heat": 2.1}], "heat_capacity_weighted_anharmonic_linewidth_percent_of_frequency": 3.9, "cubic_forces_at_classical_thermal_displacements_percent_of_harmonic": 22, "four_phonon_percent_of_heat_carrying_phonons_scattering": 10, "tunnelling_percent_of_conductivity": 18}, "ground_state": {"method": "r²SCAN+U", "program": "dft", "energy_above_hull_meV_per_atom": 54, "magnetic_order": "antiferromagnetic"}, "notes_on_the_results": {"notes": ["The conductivity would be 10% higher without four-phonon scattering, and unchanged in the relaxation-time approximation.", "Our own correction for the longest sound waves, which phono3py's mesh samples poorly, gives 14% of the conductivity.", "The grains' walls are taken to scatter every phonon. The conductivity in grains includes 0.70 W/(m K) of tunnelling, which was calculated again with the walls' scattering added to the modes' widths. The values by axis within one grain include tunnelling.", "Tunnelling isn't calculated again for the mean values without four-phonon scattering and with one isotope of each element, but is held at 0.70 W/(m K).", "By the fitted force constants, the lowest optical mode at Γ is 87 cm⁻¹, moving the atoms mostly along c, with 62% of its kinetic energy on Ge and 36% on O (29% on O3); and the lowest mode of the waves that double the cell, at q = (1/2, 1/2, 0), is 71 cm⁻¹, with 49% of its kinetic energy on Ge, 28% on O (12% on O3) and 17% on Ni. A mode can be low because its atoms are heavy, so these shares needn't show which atom is held most loosely.", "A separate calculation of its harmonic spectrum, by frozen waves, found no imaginary mode at its own wavevectors.", "The remaining notes are on the crystal's structure and ground state.", "Another structure of this formula, one from the Materials Project in space group C2/c too but with its atoms arranged differently, lies 41 meV per atom below the crystal."]}, "run_times": {"this_property": ["Drawing of randomly displaced supercells: 2 s on 4 vCPUs (AMD EPYC).", "r²SCAN+U single point, 40 runs (spin-polarised): from 30 s (120 atoms, 2 k-points) to 4.5 min (200 atoms, 4 k-points) on 16 vCPUs (Intel Xeon), summing to 67 min.", "PBEsol+U single point, 2 runs (40 atoms, spin-polarised): 14 s (24 k-points) and 41 s (90 k-points) on 16 vCPUs (Intel Xeon).", "PBEsol+U relaxation (40 atoms, 24 k-points, spin-polarised, 6 steps): 22 s on 16 vCPUs (Intel Xeon).", "PBEsol+U single point with band energies, 2 runs (40 atoms, 90 k-points, spin-polarised): 34 s (bands at 10 k-points) and 46 s (bands at 47 k-points) on 16 vCPUs (Intel Xeon).", "PBEsol+U DFPT permittivity and Born charges with their ground state (40 atoms, 45 k-points, further k-points of its own for the field's response, spin-polarised): 3.1 min on 16 vCPUs (Intel Xeon).", "phono3py and FourPhonon, phonon Boltzmann transport with three-phonon scattering and randomly sampled four-phonon processes, after a fit of force constants to given forces (20 atoms, 350 three-phonon q-points): 6.5 min on 16 vCPUs (Intel Xeon).", "Together these used 21 vCPU-hours."]}}